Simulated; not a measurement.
{"title": "Diffusion of In through TaB₂, by Ta vacancies", "series": ["Guests in TaB₂, on the Ta site", "In in conducting borides, oxides and phosphides, on a metal's site"], "method": "Plane-wave PAW DFT in our DFT code, in a neutral periodic cell of the ideal crystal, of fixed size, at 0 K, with no zero-point energy or spin–orbit coupling. The learned potential PET-OMat-S 1.0 proposed starting structures, and gives none of the values. r²SCAN relaxed them with quicker settings: a 2×2×2 k-mesh, a smearing of 0.2 eV, coarser grids, larger cores for a host's late metals, and plane waves that fade out around 390 eV. r²SCAN's energies are single points at those structures, on a 6×6×5 mesh (interpolated from a coarser one) with that cutoff at 390 eV and a search for lower electronic and magnetic states, and are extrapolated from a smearing of 0.1 eV to none. PBEsol, RPBE and optB86b-vdW gave single points on the coarse mesh, with spin only where r²SCAN has moments and with those structures stretched to each one's own lattice, and take r²SCAN's correction for the mesh. Tantalum has 13 valence electrons.", "search": "The potential found 10 forms and tried 66 paths between them. r²SCAN then made 18 relaxations, screened the saddles that could matter by single points, and made 13 climbing-image elastic bands, from bent starts. No saddle's vibrations were calculated. The search allows one vacancy, within 5.6 Å of the guest, and at most one host atom on a wrong site, so it leaves out clusters of vacancies. This is diffusion through the perfect lattice, while in a real film grain boundaries are often much faster.", "definitions": "The migration barrier is the highest saddle of the lowest path found on which the guest can travel without end, over the defect's lowest form. The pair has to travel as a whole, so the vacancy must also get round the guest, or leave it and come back. A binding energy is positive where the two attract. The activation energies are the highest saddle over the lone guest on its site, with and without the cost of making the vacancy, and hold at low temperature while few guests are paired. But where a vacancy costs less than the binding energy, most guests on these sites are paired in equilibrium, so the one with equilibrium vacancies counts from the pair, and equals the migration barrier. Clusters aren't allowed for. A guest that prefers another sort of site has to pay that difference too. A removed host atom joins its own pure element (body-centred cubic Ta; α-rhombohedral B), so energies for different sites aren't for one equilibrium. A relaxation volume is by how much the defect would swell the crystal at a fixed shape (which the bulk modulus also assumes), and directions are on the conventional cell's three axes.", "known_errors": "Against measurements, the main method's activation energies with equilibrium vacancies, taken at a pure element's chemical potential or midway between the two and not at these records' narrower limits, were 51% off on average (2.25 eV, and at worst 101% too high, for Mo in MoSi₂) for 10 cases in TiC, ZrC, NbC, NiAl, MoSi₂, TiSi₂, CoSi₂ and TiN, and 9 were too high. That misses our mark for the values. The other functionals erred alike. The cell's size and the search's limits explain a part. The rest, which wasn't tested, is probably that real samples are off stoichiometry, and diffuse by clusters of defects or along boundaries. So diffusion in a real film may be many decades faster. The barrier wasn't checked apart from the other terms. In tests, a final mesh 1.6 times as dense moved 9 barriers by 0.01 eV on average (0.4% of their size, and 0.03 eV at most), and 21 vacancies' formation energies by 0.03 eV on average (1.4% of their size, and 0.13 eV at most). Cells of twice the size moved 14 barriers by 0.09 eV on average (3.0% of their size, and 0.39 eV at most), and 12 vacancies' formation energies by 0.07 eV on average (2.3% of their size, and 0.29 eV at most). VASP in our DFT code's place moved 7 barriers by 0.01 eV on average (0.3% of their size, and 0.02 eV at most), and 4 vacancies' formation energies by 0.01 eV on average (0.3% of their size, and 0.02 eV at most). The search can miss a lower path or form. Of 53 routes that a test searched again, twice as hard and with other potentials, 4 ended with a saddle or a resting form over 0.1 eV lower, and 2 with one that much higher, by up to 23% of the barrier. Binding energies are less sure in proportion. The denser mesh moved 7 of them by 0.03 eV on average (9% of their size, and 0.06 eV at most), and the larger cells moved 10 by 0.04 eV (10%, and 0.14 eV at most).", "host": {"name": "TaB₂", "structure": "AlB₂ type", "space_group": "P6/mmm (191)", "r²SCAN lattice constants, Å": [3.09, 3.09, 3.304], "r²SCAN bulk modulus, GPa": 315, "supercell": "192 sites, at least 12.36 Å from their images", "formation energy, eV per atom": {"r²SCAN": -0.68, "PBEsol": -0.71, "RPBE": -0.63, "optB86b-vdW": -0.66}, "r²SCAN mean Bader charges, e": {"Ta": 1.53, "B": -0.76}}, "values": {"migration barrier, eV": {"r²SCAN": 5.75, "PBEsol": 5.93, "RPBE": 5.47, "optB86b-vdW": 5.55}, "vacancy's formation energy, eV": {"against pure Ta": {"r²SCAN": 0.17, "PBEsol": 0.76, "RPBE": 0.18, "optB86b-vdW": 0.42}}, "binding energy of the lowest pair, eV": {"r²SCAN": 0.19, "PBEsol": 0.18, "RPBE": 0.18, "optB86b-vdW": 0.18}, "activation energy at a fixed concentration of vacancies, eV": {"r²SCAN": 5.56, "PBEsol": 5.76, "RPBE": 5.29, "optB86b-vdW": 5.37}, "r²SCAN binding energy of a pair 5.35 Å apart, partly with the quicker settings, eV": 0.03, "the path's highest hop that moves the guest": {"in which": "the guest moves 2.55 Å", "its top over the lowest pair, eV": {"r²SCAN": 0.81, "PBEsol": 0.86, "RPBE": 0.78, "optB86b-vdW": 0.76}}, "directions": "That barrier is for travel within the (0 0 1) plane or any equivalent. A vacancy that goes further than 5.6 Å from the guest wasn't tried, and might open more directions at that barrier.", "migration barrier in all three dimensions (an upper bound), eV": {"r²SCAN": 8.04, "PBEsol": 8.4, "RPBE": 7.57, "optB86b-vdW": 7.93}, "agreement": "r²SCAN, PBEsol, RPBE and optB86b-vdW put the migration barrier from 5.47 to 5.93 eV, a spread of 8% of r²SCAN's value."}, "rates": {"about": "Each is log₁₀ of a rate in s⁻¹, as ν exp(−E/kT) with that functional's energy. ν is 4 THz, the frequency in a sine-shaped well of the limiting hop's r²SCAN height, length and mass. That leaves out the entropy and the number of equivalent hops, which can add two or more decades, and an error of 0.1 eV is 0.75 decades at 400 °C.", "one pair's passages over the highest saddle": {"100 °C": {"r²SCAN": -65.0, "PBEsol": -67.5, "RPBE": -61.2, "optB86b-vdW": -62.3}, "400 °C": {"r²SCAN": -30.4, "PBEsol": -31.8, "RPBE": -28.3, "optB86b-vdW": -28.9}, "800 °C": {"r²SCAN": -14.4, "PBEsol": -15.3, "RPBE": -13.1, "optB86b-vdW": -13.5}}}, "the lowest form, in r²SCAN": {"form": "The guest is on a site of Ta, 0.27 Å from its centre. Empty site: Ta (2.8 Å from the guest).", "guest's nearest atoms' distances, Å": {"B": [2.34, 2.34, 2.34, 2.34, 2.49, 2.49, 2.49, 2.49, 2.62, 2.62, 2.62, 2.62], "Ta": [2.97, 2.97]}, "guest's Bader charge, e": 1.31, "guest's Bader volume, Å³": 11.6, "guest's moment, μB": 0.0, "relaxation volume, Å³": 0.8, "atoms around the guest (x y z from it, Å)": "B 1.43 -0.68 -1.73; B -0.13 -1.58 -1.73; B 1.43 -0.68 1.73; B -0.12 -1.58 1.73; B 1.42 1.13 -1.71; B 1.42 1.13 1.71; B -1.69 -0.66 -1.71; B -1.69 -0.66 1.71; B -0.13 2.01 -1.68; B -0.13 2.01 1.68; B -1.67 1.12 -1.68; B -1.67 1.12 1.68; Ta 2.96 0.23 0.00; Ta -1.68 -2.45 0.00; Ta -3.22 0.23 0.00; Ta 1.41 2.90 0.00; Ta -1.68 2.91 0.00; Ta -0.14 0.25 -3.39; Ta -0.14 0.25 3.39"}, "the highest saddle, in r²SCAN": {"on a hop in which": "an atom of Ta moves 3.08 Å", "that atom's nearest atoms' distances, Å": {"B": [2.1, 2.1, 2.24, 2.24, 2.59, 2.59, 2.59, 2.59], "In": [2.57]}, "guest's nearest atoms' distances, Å": {"B": [2.32, 2.32, 2.41, 2.41, 2.41, 2.41, 2.58, 2.58, 2.58, 2.58, 2.92, 2.92], "Ta": [2.57, 2.89, 2.89]}, "guest's Bader charge, e": 0.89, "guest's Bader volume, Å³": 11.9, "guest's moment, μB": 0.01, "relaxation volume, Å³": 9.0, "atoms around the guest (x y z from it, Å)": "B 0.00 1.50 -1.77; B 0.00 1.50 1.77; B -1.56 0.57 1.75; B 1.56 0.57 1.75; B 1.56 0.57 -1.75; B -1.56 0.57 -1.75; Ta 0.00 -2.57 0.00; B -1.50 -1.27 1.66; B -1.50 -1.27 -1.66; B 1.50 -1.27 -1.66; B 1.50 -1.27 1.66; Ta -1.58 2.42 0.00; Ta 1.58 2.42 0.00; B 0.00 -2.09 2.04; B 0.00 -2.09 -2.04; Ta 3.05 -0.36 0.00; Ta -3.05 -0.36 0.00; Ta 0.00 -0.29 3.45; Ta 0.00 -0.29 -3.45"}, "path": {"about": "Energies here are r²SCAN's with the quicker settings, over form A, which is the lowest with the final ones. These hops can be repeated without end, and each round advances the guest by 1.55 Å along [1 1 0] on average.", "forms": {"A": {"energy, eV": 0.0, "form": "The guest is on a site of Ta, 0.27 Å from its centre. Empty site: Ta (2.8 Å from the guest)."}}, "hops": [{"from": "A", "to": "A", "in which": "an atom of Ta moves 3.08 Å", "top, eV": 5.66}, {"from": "A", "to": "A", "in which": "the guest moves 2.55 Å", "top, eV": 0.81}]}, "notes_on_the_results": {"doubts": ["In r²SCAN this ideal crystal would gain by forming vacancies at any chemical potentials, so a real one probably differs from it, and nothing is given for an equilibrium."]}, "run_times": ["r²SCAN relaxation of the perfect supercell, in our DFT code (192 atoms): 106 s on 16 vCPUs (AMD EPYC).", "r²SCAN single points at the full cutoff, on the fine mesh with a search for lower electronic states, and on the coarse mesh, in our DFT code, 2 runs (191 to 192 atoms): 726 to 793 s each on 16 vCPUs (AMD EPYC).", "single points in PBEsol, RPBE, optB86b-vdW, in our DFT code, 2 runs (191 to 192 atoms): 202 to 213 s each on 8 vCPUs (AMD EPYC).", "relaxations of a reference crystal or molecule in each functional, in our DFT code, 8 runs (1 to 36 atoms): 5 to 49 s each on 8 vCPUs (AMD EPYC).", "a search for forms and paths with the learned potential PET-OMat-S 1.0, which only proposes structures (191 atoms): 1,721 s on 8 vCPUs (AMD EPYC).", "a stretch of the search for the lowest path, which is many r²SCAN relaxations and elastic bands, in our DFT code (191 atoms): 438 s on one H100.", "r²SCAN single points at the full cutoff, on the fine mesh with a search for lower electronic states, and on the coarse mesh, in our DFT code, 5 runs (191 to 192 atoms): 32 to 59 s each on one H100.", "single points in PBEsol, RPBE, optB86b-vdW, in our DFT code, 2 runs (191 to 192 atoms): 17 to 48 s each on one H100.", "a search for single sites' forms with the learned potential PET-OMat-S 1.0, which only proposes structures, 2 runs (191 to 192 atoms): 117 to 785 s each on 4 vCPUs (AMD EPYC).", "r²SCAN relaxations of one site, in our DFT code, 2 runs (191 to 192 atoms): 107 to 121 s each on 8 vCPUs (AMD EPYC, AMD EPYC 9755)."]}